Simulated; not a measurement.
{"formula": "AgPdAuF6", "space_group": "P4_2nm", "property": "Mössbauer parameters", "of": {"nucleus": "197Au"}, "method": {"name": "r²SCAN", "program": "dft", "known_error": "Those of linear gold(I) were 11 to 38% too small, and those of square-planar gold(III) up to 1.9 mm/s off, most of all where the measured one is near zero."}, "notes": ["Spin–orbit coupling is left out, which can move the gradients at and beside Au. In our tests it moved some heavy elements' by next to nothing, and Bi's in Bi₂Se₃ by over half.", "The line was fitted to shifts from −1.47 to +2.45 mm/s, so one outside that range may be further off.", "The remaining notes are on the crystal's structure and ground state.", "r²SCAN puts Cu's and Ag's filled d levels too high, so such a compound's gap is typically 1 to 2 eV too narrow, and can close.", "With spin–orbit coupling a gap in r²SCAN is usually too narrow, so it needn't be nearer the real one than the gap without."], "structure": {"cell": {"a": 5.067, "c": 10.548}, "sites": [["Ag", "2a", 0, 0, 0], ["Pd", "2a", 0, 0, 0.3348], ["Au", "2a", 0, 0, 0.6713], ["F", "4c", 0.1831, 0.1831, 0.475], ["F", "4c", 0.1873, 0.1873, 0.1959], ["F", "4c", 0.2267, 0.2267, 0.8346]], "relaxed_in": "r²SCAN", "starting_structure": "a calculated one from the Alexandria database"}, "values": {"sites": {"Au": {"isomer_shift_mm_per_s": null, "quadrupole_splitting_mm_per_s": 0.26, "Vzz_1e21_V_per_m2": 2.32, "asymmetry": 0.56, "Vzz_axis": "at right angles to c (towards a neighbouring F)"}}}, "ground_state": {"method": "r²SCAN", "program": "dft", "energy_above_hull_meV_per_atom": 100, "magnetic_order": "none"}, "notes_on_the_results": {"notes": ["The parameters are for atoms at rest. Velocities are for the γ ray of 77.3 keV. The splitting has the sign of eQVzz, for the ground level's tabulated quadrupole moment Q of +547 mb (Stone, IAEA, INDC(NDS)-0833, 2021).", "At Au the isomer shift comes out as −9.10 mm/s.", "By Löwdin's projections in the DFT code, Au's d orbitals hold 9.63 electrons, and dxy + dx²−y² − (dxz + dyz)/2 − dz² is +0.13, with z along the axis of Vzz. These counts move charge from anions to cations, so they compare only between sites with like neighbours, and to about 0.03 electron. A positive imbalance makes Vzz more positive, but uneven p orbitals, which aren't counted, often outweigh it.", "The isomer shift is against a source in Pt, from the density at the nucleus by a straight line that is fitted to the measured shifts of 12 sites. It misses those by nearly a fifth of their range, so the shift isn't given as a value."]}, "run_times": {"this_property": ["r²SCAN single point with electric field gradients (18 atoms, 144 k-points): 23 s on 4 vCPUs (Intel Xeon).", "r²SCAN single point (18 atoms, 144 k-points): 38 s on 4 vCPUs (AMD EPYC).", "Together these used 4.1 vCPU-minutes."]}}